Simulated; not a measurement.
{"formula": "CuCdF5", "space_group": "P-1", "property": "band gap", "method": {"name": "HSE06, without phonons or spin–orbit coupling", "program": "dft", "known_error": "In our tests on 44 magnetic insulators of 3d metals, HSE06 missed the measured gap, mostly an edge of absorption, by 0.7 eV on average, and was usually too wide."}, "notes": ["Whether the gap is direct is judged in the zone of the magnetic cell, which is twice as large as the crystal's primitive cell and folds its bands.", "Excitations within a partly filled d shell can absorb light far below this gap.", "The remaining notes are on the crystal's structure and ground state.", "r²SCAN can choose the wrong magnetic order, or give one to a crystal that really has none."], "values": {"band_gap_eV": 3.06, "gap_type": "direct", "least_direct_gap_eV": 3.06}, "structure": {"cell": {"a": 5.342, "b": 5.387, "c": 7.428, "alpha": 69.84, "beta": 69.48, "gamma": 71.9}, "sites": [["Cu", "1a", 0, 0, 0], ["Cu", "1b", 0, 0, 0.5], ["Cd", "2i", 0.4566, 0.5416, 0.2495], ["F", "2i", 0.0763, 0.9466, 0.2439], ["F", "2i", 0.2441, 0.6575, 0.9969], ["F", "2i", 0.264, 0.676, 0.5451], ["F", "2i", 0.2692, 0.1992, 0.3988], ["F", "2i", 0.2993, 0.1582, 0.8651]], "relaxed_in": "r²SCAN", "starting_structure": "a calculated one, made by putting other elements into a structure from the Materials Project or the Crystallography Open Database and relaxing it with the learned potential PET-OMat"}, "ground_state": {"method": "r²SCAN", "program": "dft", "energy_above_hull_meV_per_atom": 18, "band_gap_eV": 1.07, "magnetic_order": "antiferromagnetic"}, "notes_on_the_results": {"notes": ["The remaining notes are on the crystal's structure and ground state.", "The crystal's relaxation began in space group C2/c with 14 atoms in the primitive cell, and didn't keep that symmetry."]}, "run_times": {"this_property": ["HSE06 single point with band energies (28 atoms, 24 k-points, bands at 5 k-points, spin-polarised): 2.1 min on 16 vCPUs (Intel Xeon)."]}}